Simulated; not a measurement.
{"material": "amorphous P₀.₈Hf₀.₂O₁.₇₅N₀.₄₄ on GaN", "family": "amorphous insulators on GaN and silicon carbide", "design": {"channel": "GaN", "host": "P", "guest": "Hf", "share": 0.2, "nitrogen": 0.2}, "what": "one periodic stack of amorphous P₀.₈Hf₀.₂O₁.₇₅N₀.₄₄ and GaN(0001), with two interfaces", "formula": "Ga120Hf7H18N137O70P29", "method": "Quenched from the melt with the learned potential PET-MAD, and partly relaxed in r²SCAN with the channel's inner planes held. The barriers use this stack's line-up, HSE06 edges for the channel, and dielectric-dependent PBE0 edges for the vibrating glass. The channel is two mirrored halves, whose backs are capped with hydrogen and face each other across a gap.", "check_against_measurements": {"summary": "Barriers for holes were compared with 18 photoemission values from three groups, mostly of simple oxides on GaN. A change of insulator within one group's values was 0.63 eV off, against 1.03 eV for predicting no change, but among the metal oxides alone it was hardly better than predicting no change. Barriers for electrons failed the same check (1.6 eV off, no better than no change), and oxynitrides, the interface's own dipole and the other properties are unchecked.", "properties": {"barrier for holes": {"bar": "missed, with an error in a change of 0.63 eV, where 0.5 was allowed and predicting no change gives 1.03", "least_change_taken_as_resolved": "0.65 eV"}}, "failed": {"barrier for electrons": "an error in a change of 1.63 eV, against a bar of 0.50 and 1.60 for predicting no change"}}, "known_limit": "Against 12 measured cases on GaN and SiC, ten of this method's conduction edges were within about 0.8 eV, as often high as low. MgO's was about 3 eV too low, and that of an oxide of Al and Ti 1.5 eV too high. So a change in the barrier for electrons between insulators was no better than predicting none.", "caveats": ["By our own rule, a cell is partly crystallised if its cations' strongest Bragg peak is over half a perfect crystal's. Glassy ones have 0.15 to 0.4 of it, and some lie between.", "The hybrid's gaps of these glasses can miss those of real films by about 2 eV either way. Silica's is 9.9 eV against a measured 8.9 (Afanas'ev and Stesmans, 2000), and MgO's barriers on GaN are 2.3 eV for holes and 0.1 for electrons, against a measured 1.2 and 2.8 (Supardan and colleagues, 2019)."], "quench_ps": 13.8, "partly_crystallised": false, "strongest_bragg_peak_of_the_cations": 0.208, "barriers_ev": {"electrons": null, "holes": null}, "r2scan_gap_at_one_k_point_ev": 0.077, "largest_force_left_ev_angstrom": 0.192, "structure_from_learned_potential": {"lattice_angstrom": [[9.567, 5.524, 0.0], [-9.567, 5.524, 0.0], [0.0, 0.0, 48.25]], "sites_fractional": [["Ga", 0.0011, 0.4993, 0.5782], ["Ga", 0.1741, 0.8339, 0.5803], ["Ga", 0.9975, 0.9999, 0.5819], ["Ga", 0.1649, 0.3299, 0.5819], ["Ga", 0.3317, 0.6618, 0.5805], ["Ga", 0.3362, 0.1573, 0.5841], ["Ga", 0.496, 0.5022, 0.5828], ["Ga", 0.6695, 0.837, 0.5792], ["Ga", 0.5097, 0.0001, 0.5811], ["Ga", 0.6636, 0.3283, 0.58], ["Ga", 0.8336, 0.6657, 0.5748], ["Ga", 0.8357, 0.1726, 0.579], ["N", 0.1683, 0.6665, 0.5676], ["N", 0.3406, 0.9995, 0.568], ["N", 0.17, 0.1615, 0.5705], ["N", 0.3309, 0.4952, 0.568], ["N", 0.4989, 0.828, 0.568], ["N", 0.4959, 0.3331, 0.5711], ["N", 0.6659, 0.6651, 0.5684], ["N", 0.8362, 0.0044, 0.5675], ["N", 0.6681, 0.1681, 0.5656], ["N", 0.8306, 0.4972, 0.5678], ["N", 0.003, 0.8335, 0.5693], ["N", 0.004, 0.3359, 0.5669], ["Ga", 0.1678, 0.6671, 0.527], ["Ga", 0.3354, 0.0012, 0.5276], ["Ga", 0.168, 0.1664, 0.5285], ["Ga", 0.3326, 0.499, 0.5276], ["Ga", 0.4992, 0.833, 0.5273], ["Ga", 0.4985, 0.3329, 0.5285], ["Ga", 0.6645, 0.6659, 0.5268], ["Ga", 0.8341, 0.0012, 0.527], ["Ga", 0.6665, 0.1663, 0.5264], ["Ga", 0.8325, 0.4978, 0.5263], ["Ga", 0.0022, 0.8353, 0.527], ["Ga", 0.0009, 0.3332, 0.5267], ["N", 0.0, 0.5, 0.5144], ["N", 0.1667, 0.8333, 0.5144], ["N", 0.0, 0.0, 0.5144], ["N", 0.1667, 0.3333, 0.5144], ["N", 0.3333, 0.6667, 0.5144], ["N", 0.3333, 0.1667, 0.5144], ["N", 0.5, 0.5, 0.5144], ["N", 0.6667, 0.8333, 0.5144], ["N", 0.5, 0.0, 0.5144], ["N", 0.6667, 0.3333, 0.5144], ["N", 0.8333, 0.6667, 0.5144], ["N", 0.8333, 0.1667, 0.5144], ["Ga", 0.0, 0.5, 0.4738], ["Ga", 0.1667, 0.8333, 0.4738], ["Ga", 0.0, 0.0, 0.4738], ["Ga", 0.1667, 0.3333, 0.4738], ["Ga", 0.3333, 0.6667, 0.4738], ["Ga", 0.3333, 0.1667, 0.4738], ["Ga", 0.5, 0.5, 0.4738], ["Ga", 0.6667, 0.8333, 0.4738], ["Ga", 0.5, 0.0, 0.4738], ["Ga", 0.6667, 0.3333, 0.4738], ["Ga", 0.8333, 0.6667, 0.4738], ["Ga", 0.8333, 0.1667, 0.4738], ["N", 0.1667, 0.6667, 0.4606], ["N", 0.3333, 1.0, 0.4606], ["N", 0.1667, 0.1667, 0.4606], ["N", 0.3333, 0.5, 0.4606], ["N", 0.5, 0.8333, 0.4606], ["N", 0.5, 0.3333, 0.4606], ["N", 0.6667, 0.6667, 0.4606], ["N", 0.8333, 1.0, 0.4606], ["N", 0.6667, 0.1667, 0.4606], ["N", 0.8333, 0.5, 0.4606], ["N", 0.0, 0.8333, 0.4606], ["N", 1.0, 0.3333, 0.4606], ["Ga", 0.1667, 0.6667, 0.42], ["Ga", 0.3333, 1.0, 0.42], ["Ga", 0.1667, 0.1667, 0.42], ["Ga", 0.3333, 0.5, 0.42], ["Ga", 0.5, 0.8333, 0.42], ["Ga", 0.5, 0.3333, 0.42], ["Ga", 0.6667, 0.6667, 0.42], ["Ga", 0.8333, 1.0, 0.42], ["Ga", 0.6667, 0.1667, 0.42], ["Ga", 0.8333, 0.5, 0.42], ["Ga", 0.0, 0.8333, 0.42], ["Ga", 1.0, 0.3333, 0.42], ["N", 0.0, 0.5, 0.4068], ["N", 0.1667, 0.8333, 0.4068], ["N", 0.0, 0.0, 0.4068], ["N", 0.1667, 0.3333, 0.4068], ["N", 0.3333, 0.6667, 0.4068], ["N", 0.3333, 0.1667, 0.4068], ["N", 0.5, 0.5, 0.4068], ["N", 0.6667, 0.8333, 0.4068], ["N", 0.5, 0.0, 0.4068], ["N", 0.6667, 0.3333, 0.4068], ["N", 0.8333, 0.6667, 0.4068], ["N", 0.8333, 0.1667, 0.4068], ["Ga", 0.0, 0.5, 0.3662], ["Ga", 0.1667, 0.8333, 0.3662], ["Ga", 0.0, 0.0, 0.3662], ["Ga", 0.1667, 0.3333, 0.3662], ["Ga", 0.3333, 0.6667, 0.3662], ["Ga", 0.3333, 0.1667, 0.3662], ["Ga", 0.5, 0.5, 0.3662], ["Ga", 0.6667, 0.8333, 0.3662], ["Ga", 0.5, 0.0, 0.3662], ["Ga", 0.6667, 0.3333, 0.3662], ["Ga", 0.8333, 0.6667, 0.3662], ["Ga", 0.8333, 0.1667, 0.3662], ["N", 0.1667, 0.6667, 0.3529], ["N", 0.3333, 1.0, 0.3529], ["N", 0.1667, 0.1667, 0.3529], ["N", 0.3333, 0.5, 0.3529], ["N", 0.5, 0.8333, 0.3529], ["N", 0.5, 0.3333, 0.3529], ["N", 0.6667, 0.6667, 0.3529], ["N", 0.8333, 1.0, 0.3529], ["N", 0.6667, 0.1667, 0.3529], ["N", 0.8333, 0.5, 0.3529], ["N", 0.0, 0.8333, 0.3529], ["N", 1.0, 0.3333, 0.3529], ["H", 0.3333, 1.0, 0.3318], ["H", 0.1667, 0.1667, 0.3318], ["H", 0.3333, 0.5, 0.3318], ["H", 0.5, 0.8333, 0.3318], ["H", 0.6667, 0.6667, 0.3318], ["H", 0.6667, 0.1667, 0.3318], ["H", 0.8333, 0.5, 0.3318], ["H", 0.0, 0.8333, 0.3318], ["H", 1.0, 0.3333, 0.3318], ["Ga", 0.0066, 0.5058, 0.9968], ["Ga", 0.163, 0.8332, 0.0013], ["Ga", 0.0059, 0.0035, 0.0011], ["Ga", 0.1602, 0.3313, 0.0029], ["Ga", 0.3318, 0.6678, 0.0047], ["Ga", 0.3337, 0.1722, 0.0003], ["Ga", 0.4988, 0.4985, 0.0015], ["Ga", 0.6614, 0.8313, 0.9995], ["Ga", 0.497, 0.9966, 0.0001], ["Ga", 0.6712, 0.3379, 0.0033], ["Ga", 0.8309, 0.6686, 0.0015], ["Ga", 0.8307, 0.1676, 0.9972], ["N", 0.1649, 0.6688, 0.0142], ["N", 0.3318, 0.0022, 0.0118], ["N", 0.1679, 0.1691, 0.0149], ["N", 0.3305, 0.4974, 0.0134], ["N", 0.5007, 0.8351, 0.0151], ["N", 0.5016, 0.3333, 0.014], ["N", 0.6628, 0.6673, 0.0135], ["N", 0.8334, 0.0011, 0.0102], ["N", 0.6649, 0.1643, 0.0121], ["N", 0.8413, 0.5069, 0.0131], ["N", 0.998, 0.8343, 0.0139], ["N", 0.9918, 0.3341, 0.0126], ["Ga", 0.165, 0.6662, 0.0544], ["Ga", 0.3335, 0.0005, 0.0536], ["Ga", 0.1671, 0.1667, 0.0548], ["Ga", 0.3332, 0.4991, 0.0546], ["Ga", 0.501, 0.8343, 0.0549], ["Ga", 0.4998, 0.3329, 0.0545], ["Ga", 0.6662, 0.6671, 0.0541], ["Ga", 0.8333, 0.0006, 0.053], ["Ga", 0.6668, 0.1656, 0.0536], ["Ga", 0.8361, 0.5019, 0.0539], ["Ga", 0.9998, 0.8334, 0.0544], ["Ga", 0.9976, 0.3337, 0.0535], ["N", 0.0, 0.5, 0.0671], ["N", 0.1667, 0.8333, 0.0671], ["N", 0.0, 0.0, 0.0671], ["N", 0.1667, 0.3333, 0.0671], ["N", 0.3333, 0.6667, 0.0671], ["N", 0.3333, 0.1667, 0.0671], ["N", 0.5, 0.5, 0.0671], ["N", 0.6667, 0.8333, 0.0671], ["N", 0.5, 0.0, 0.0671], ["N", 0.6667, 0.3333, 0.0671], ["N", 0.8333, 0.6667, 0.0671], ["N", 0.8333, 0.1667, 0.0671], ["Ga", 0.0, 0.5, 0.1077], ["Ga", 0.1667, 0.8333, 0.1077], ["Ga", 0.0, 0.0, 0.1077], ["Ga", 0.1667, 0.3333, 0.1077], ["Ga", 0.3333, 0.6667, 0.1077], ["Ga", 0.3333, 0.1667, 0.1077], ["Ga", 0.5, 0.5, 0.1077], ["Ga", 0.6667, 0.8333, 0.1077], ["Ga", 0.5, 0.0, 0.1077], ["Ga", 0.6667, 0.3333, 0.1077], ["Ga", 0.8333, 0.6667, 0.1077], ["Ga", 0.8333, 0.1667, 0.1077], ["N", 0.1667, 0.6667, 0.1209], ["N", 0.3333, 1.0, 0.1209], ["N", 0.1667, 0.1667, 0.1209], ["N", 0.3333, 0.5, 0.1209], ["N", 0.5, 0.8333, 0.1209], ["N", 0.5, 0.3333, 0.1209], ["N", 0.6667, 0.6667, 0.1209], ["N", 0.8333, 1.0, 0.1209], ["N", 0.6667, 0.1667, 0.1209], ["N", 0.8333, 0.5, 0.1209], ["N", 0.0, 0.8333, 0.1209], ["N", 1.0, 0.3333, 0.1209], ["Ga", 0.1667, 0.6667, 0.1615], ["Ga", 0.3333, 1.0, 0.1615], ["Ga", 0.1667, 0.1667, 0.1615], ["Ga", 0.3333, 0.5, 0.1615], ["Ga", 0.5, 0.8333, 0.1615], ["Ga", 0.5, 0.3333, 0.1615], ["Ga", 0.6667, 0.6667, 0.1615], ["Ga", 0.8333, 1.0, 0.1615], ["Ga", 0.6667, 0.1667, 0.1615], ["Ga", 0.8333, 0.5, 0.1615], ["Ga", 0.0, 0.8333, 0.1615], ["Ga", 1.0, 0.3333, 0.1615], ["N", 0.0, 0.5, 0.1747], ["N", 0.1667, 0.8333, 0.1747], ["N", 0.0, 0.0, 0.1747], ["N", 0.1667, 0.3333, 0.1747], ["N", 0.3333, 0.6667, 0.1747], ["N", 0.3333, 0.1667, 0.1747], ["N", 0.5, 0.5, 0.1747], ["N", 0.6667, 0.8333, 0.1747], ["N", 0.5, 0.0, 0.1747], ["N", 0.6667, 0.3333, 0.1747], ["N", 0.8333, 0.6667, 0.1747], ["N", 0.8333, 0.1667, 0.1747], ["Ga", 0.0, 0.5, 0.2153], ["Ga", 0.1667, 0.8333, 0.2153], ["Ga", 0.0, 0.0, 0.2153], ["Ga", 0.1667, 0.3333, 0.2153], ["Ga", 0.3333, 0.6667, 0.2153], ["Ga", 0.3333, 0.1667, 0.2153], ["Ga", 0.5, 0.5, 0.2153], ["Ga", 0.6667, 0.8333, 0.2153], ["Ga", 0.5, 0.0, 0.2153], ["Ga", 0.6667, 0.3333, 0.2153], ["Ga", 0.8333, 0.6667, 0.2153], ["Ga", 0.8333, 0.1667, 0.2153], ["N", 0.1667, 0.6667, 0.2286], ["N", 0.3333, 1.0, 0.2286], ["N", 0.1667, 0.1667, 0.2286], ["N", 0.3333, 0.5, 0.2286], ["N", 0.5, 0.8333, 0.2286], ["N", 0.5, 0.3333, 0.2286], ["N", 0.6667, 0.6667, 0.2286], ["N", 0.8333, 1.0, 0.2286], ["N", 0.6667, 0.1667, 0.2286], ["N", 0.8333, 0.5, 0.2286], ["N", 0.0, 0.8333, 0.2286], ["N", 1.0, 0.3333, 0.2286], ["H", 0.3333, 1.0, 0.2497], ["H", 0.1667, 0.1667, 0.2497], ["H", 0.3333, 0.5, 0.2497], ["H", 0.5, 0.8333, 0.2497], ["H", 0.6667, 0.6667, 0.2497], ["H", 0.6667, 0.1667, 0.2497], ["H", 0.8333, 0.5, 0.2497], ["H", 0.0, 0.8333, 0.2497], ["H", 1.0, 0.3333, 0.2497], ["P", 0.8508, 0.6601, 0.6652], ["N", 0.1043, 0.1592, 0.6733], ["O", 0.061, 0.5289, 0.9598], ["O", 0.0857, 0.6208, 0.7061], ["P", 0.4109, 0.6002, 0.6381], ["O", 0.119, 0.5314, 0.8909], ["O", 0.6045, 0.9566, 0.6993], ["O", 0.2084, 0.9956, 0.926], ["O", 0.2372, 0.4449, 0.9285], ["O", 0.8126, 0.5406, 0.927], ["O", 0.7922, 0.1453, 0.9566], ["Hf", 0.1221, 0.3347, 0.6576], ["N", 0.9103, 0.318, 0.8682], ["N", 0.1371, 0.1787, 0.9215], ["P", 0.0214, 0.0549, 0.6955], ["N", 0.327, 0.2051, 0.9604], ["Hf", 0.6178, 0.1551, 0.8161], ["O", 0.6957, 0.8486, 0.6172], ["P", 0.9608, 0.5393, 0.6453], ["O", 0.9117, 0.0041, 0.8078], ["O", 0.1332, 0.3151, 0.6187], ["O", 0.2857, 0.5219, 0.782], ["O", 0.2341, 0.2843, 0.7997], ["Hf", 0.2136, 0.8226, 0.6899], ["O", 0.9358, 0.4887, 0.7646], ["P", 0.7045, 0.3851, 0.9357], ["O", 0.6558, 0.2952, 0.6181], ["O", 0.2225, 0.9272, 0.724], ["N", 0.7071, 0.8172, 0.8374], ["O", 0.7709, 0.3071, 0.9207], ["P", 0.0167, 0.2609, 0.7324], ["O", 0.798, 0.9655, 0.6596], ["P", 0.0702, 0.4127, 0.8706], ["O", 0.1886, 0.9553, 0.663], ["O", 0.4817, 0.9521, 0.9617], ["P", 0.5042, 0.3478, 0.7343], ["O", 0.5037, 0.7296, 0.6556], ["O", 0.788, 0.289, 0.7951], ["N", 0.4404, 0.0229, 0.7913], ["P", 0.5053, 0.8461, 0.7191], ["O", 0.4222, 0.2703, 0.7608], ["N", 0.8862, 0.2419, 0.7496], ["N", 0.5482, 0.7395, 0.7289], ["P", 0.8113, 0.6846, 0.9329], ["O", 0.2497, 0.8062, 0.7646], ["O", 0.8396, 0.0667, 0.853], ["P", 0.5943, 0.676, 0.847], ["O", 0.446, 0.6207, 0.8237], ["O", 0.4974, 0.2431, 0.819], ["N", 0.5758, 0.0243, 0.6177], ["P", 0.9992, 0.4619, 0.6978], ["O", 0.4275, 0.7772, 0.7888], ["Hf", 0.2041, 0.6108, 0.9312], ["O", 0.0979, 0.2782, 0.9668], ["O", 0.181, 0.9906, 0.7719], ["P", 0.4791, 0.8177, 0.9516], ["O", 0.9694, 0.7953, 0.9236], ["P", 0.9075, 0.3441, 0.7739], ["O", 0.5076, 0.4748, 0.9634], ["P", 0.8236, 0.887, 0.6361], ["O", 0.1731, 0.4029, 0.8531], ["O", 0.3212, 0.6369, 0.619], ["O", 0.0674, 0.0094, 0.9644], ["O", 0.8056, 0.5102, 0.6503], ["P", 0.121, 0.8353, 0.9325], ["O", 0.6792, 0.0049, 0.8117], ["P", 0.4086, 0.8956, 0.7735], ["O", 0.4262, 0.7745, 0.9223], ["O", 0.0425, 0.3619, 0.7927], ["N", 0.8133, 0.7444, 0.6459], ["O", 0.6586, 0.4066, 0.7425], ["P", 0.1719, 0.3498, 0.7811], ["O", 0.453, 0.2728, 0.7083], ["P", 0.4405, 0.3524, 0.9423], ["O", 0.7357, 0.6722, 0.7452], ["O", 0.1389, 0.8079, 0.9625], ["O", 0.358, 0.7813, 0.7069], ["O", 0.9658, 0.1048, 0.7207], ["O", 0.9987, 0.5492, 0.6157], ["O", 0.0175, 0.692, 0.6601], ["O", 0.4863, 0.4879, 0.7344], ["P", 0.7911, 0.978, 0.8246], ["O", 0.5, 0.9311, 0.7467], ["Hf", 0.5944, 0.942, 0.6559], ["O", 0.3182, 0.4888, 0.6596], ["O", 0.2063, 0.8454, 0.6183], ["Hf", 0.3385, 0.1643, 0.7939], ["N", 0.1289, 0.9579, 0.8503], ["O", 0.611, 0.8174, 0.9614], ["O", 0.8132, 0.6993, 0.9641], ["P", 0.5879, 0.6422, 0.7438], ["N", 0.193, 0.0233, 0.8333], ["P", 0.4261, 0.637, 0.7932], ["O", 0.0109, 0.7549, 0.7508], ["O", 0.9848, 0.9096, 0.7001], ["Hf", 0.8495, 0.5666, 0.735], ["P", 0.6887, 0.1812, 0.6276], ["O", 0.5487, 0.64, 0.7772], ["O", 0.3478, 0.1062, 0.6233], ["P", 0.8194, 0.1955, 0.9269], ["P", 0.1203, 0.2982, 0.9356], ["O", 0.9608, 0.9743, 0.6202], ["O", 0.6604, 0.1437, 0.8565], ["N", 0.551, 0.3287, 0.9253], ["N", 0.7643, 0.0942, 0.9016], ["N", 0.1532, 0.3015, 0.7505], ["O", 0.9848, 0.2955, 0.9237], ["O", 0.7197, 0.3685, 0.9662], ["O", 0.3462, 0.6882, 0.9663], ["N", 0.0594, 0.3617, 0.7052], ["O", 0.492, 0.5468, 0.6207], ["N", 0.008, 0.4525, 0.6636], ["P", 0.1576, 0.8736, 0.7528], ["P", 0.1807, 0.1031, 0.9437], ["O", 0.8545, 0.4206, 0.7086], ["O", 0.377, 0.9207, 0.6578], ["O", 0.8374, 0.2226, 0.6161], ["O", 0.82, 0.6374, 0.6955], ["P", 0.7926, 0.1575, 0.8709], ["P", 0.2844, 0.9671, 0.6389], ["O", 0.7127, 0.6996, 0.9155], ["O", 0.1708, 0.7627, 0.9135], ["O", 0.6924, 0.1636, 0.6591]]}, "structure_after_r2scan": {"lattice_angstrom": [[9.567, 5.524, 0.0], [-9.567, 5.524, 0.0], [0.0, 0.0, 48.25]], "sites_fractional": [["Ga", 0.9982, 0.5003, 0.578], ["Ga", 0.1699, 0.8341, 0.5804], ["Ga", 0.996, 0.9954, 0.582], ["Ga", 0.1643, 0.3299, 0.5822], ["Ga", 0.3314, 0.662, 0.5807], ["Ga", 0.336, 0.1577, 0.5841], ["Ga", 0.4993, 0.5052, 0.583], ["Ga", 0.6692, 0.8337, 0.5793], ["Ga", 0.5086, 0.9991, 0.5815], ["Ga", 0.6667, 0.3313, 0.5803], ["Ga", 0.831, 0.6626, 0.5861], ["Ga", 0.8356, 0.1719, 0.5794], ["N", 0.1683, 0.6669, 0.5679], ["N", 0.3402, 0.9992, 0.5683], ["N", 0.169, 0.1618, 0.571], ["N", 0.3303, 0.495, 0.5684], ["N", 0.4988, 0.8285, 0.5683], ["N", 0.4961, 0.3326, 0.5712], ["N", 0.6646, 0.665, 0.5681], ["N", 0.8357, 0.0039, 0.5678], ["N", 0.6674, 0.1669, 0.5661], ["N", 0.8307, 0.4966, 0.5675], ["N", 0.0029, 0.8339, 0.5689], ["N", 0.0036, 0.3359, 0.5673], ["Ga", 0.1674, 0.6673, 0.5272], ["Ga", 0.3346, 0.0004, 0.5279], ["Ga", 0.1672, 0.1654, 0.5288], ["Ga", 0.3333, 0.4992, 0.5279], ["Ga", 0.4999, 0.8329, 0.5276], ["Ga", 0.4989, 0.3333, 0.5287], ["Ga", 0.6669, 0.6658, 0.5279], ["Ga", 0.834, 0.0007, 0.5273], ["Ga", 0.6666, 0.1668, 0.5268], ["Ga", 0.8323, 0.5003, 0.5275], ["Ga", 0.9995, 0.8326, 0.5283], ["Ga", 0.0007, 0.3337, 0.5271], ["N", 0.0, 0.5, 0.5144], ["N", 0.1667, 0.8333, 0.5144], ["N", 0.0, 0.0, 0.5144], ["N", 0.1667, 0.3333, 0.5144], ["N", 0.3333, 0.6667, 0.5144], ["N", 0.3333, 0.1667, 0.5144], ["N", 0.5, 0.5, 0.5144], ["N", 0.6667, 0.8333, 0.5144], ["N", 0.5, 0.0, 0.5144], ["N", 0.6667, 0.3333, 0.5144], ["N", 0.8333, 0.6667, 0.5144], ["N", 0.8333, 0.1667, 0.5144], ["Ga", 0.0, 0.5, 0.4738], ["Ga", 0.1667, 0.8333, 0.4738], ["Ga", 0.0, 0.0, 0.4738], ["Ga", 0.1667, 0.3333, 0.4738], ["Ga", 0.3333, 0.6667, 0.4738], ["Ga", 0.3333, 0.1667, 0.4738], ["Ga", 0.5, 0.5, 0.4738], ["Ga", 0.6667, 0.8333, 0.4738], ["Ga", 0.5, 0.0, 0.4738], ["Ga", 0.6667, 0.3333, 0.4738], ["Ga", 0.8333, 0.6667, 0.4738], ["Ga", 0.8333, 0.1667, 0.4738], ["N", 0.1667, 0.6667, 0.4606], ["N", 0.3333, 1.0, 0.4606], ["N", 0.1667, 0.1667, 0.4606], ["N", 0.3333, 0.5, 0.4606], ["N", 0.5, 0.8333, 0.4606], ["N", 0.5, 0.3333, 0.4606], ["N", 0.6667, 0.6667, 0.4606], ["N", 0.8333, 1.0, 0.4606], ["N", 0.6667, 0.1667, 0.4606], ["N", 0.8333, 0.5, 0.4606], ["N", 0.0, 0.8333, 0.4606], ["N", 1.0, 0.3333, 0.4606], ["Ga", 0.1667, 0.6667, 0.42], ["Ga", 0.3333, 1.0, 0.42], ["Ga", 0.1667, 0.1667, 0.42], ["Ga", 0.3333, 0.5, 0.42], ["Ga", 0.5, 0.8333, 0.42], ["Ga", 0.5, 0.3333, 0.42], ["Ga", 0.6667, 0.6667, 0.42], ["Ga", 0.8333, 1.0, 0.42], ["Ga", 0.6667, 0.1667, 0.42], ["Ga", 0.8333, 0.5, 0.42], ["Ga", 0.0, 0.8333, 0.42], ["Ga", 1.0, 0.3333, 0.42], ["N", 0.0, 0.5, 0.4068], ["N", 0.1667, 0.8333, 0.4068], ["N", 0.0, 0.0, 0.4068], ["N", 0.1667, 0.3333, 0.4068], ["N", 0.3333, 0.6667, 0.4068], ["N", 0.3333, 0.1667, 0.4068], ["N", 0.5, 0.5, 0.4068], ["N", 0.6667, 0.8333, 0.4068], ["N", 0.5, 0.0, 0.4068], ["N", 0.6667, 0.3333, 0.4068], ["N", 0.8333, 0.6667, 0.4068], ["N", 0.8333, 0.1667, 0.4068], ["Ga", 0.0, 0.5, 0.3662], ["Ga", 0.1667, 0.8333, 0.3662], ["Ga", 0.0, 0.0, 0.3662], ["Ga", 0.1667, 0.3333, 0.3662], ["Ga", 0.3333, 0.6667, 0.3662], ["Ga", 0.3333, 0.1667, 0.3662], ["Ga", 0.5, 0.5, 0.3662], ["Ga", 0.6667, 0.8333, 0.3662], ["Ga", 0.5, 0.0, 0.3662], ["Ga", 0.6667, 0.3333, 0.3662], ["Ga", 0.8333, 0.6667, 0.3662], ["Ga", 0.8333, 0.1667, 0.3662], ["N", 0.1667, 0.6667, 0.3529], ["N", 0.3333, 1.0, 0.3529], ["N", 0.1667, 0.1667, 0.3529], ["N", 0.3333, 0.5, 0.3529], ["N", 0.5, 0.8333, 0.3529], ["N", 0.5, 0.3333, 0.3529], ["N", 0.6667, 0.6667, 0.3529], ["N", 0.8333, 1.0, 0.3529], ["N", 0.6667, 0.1667, 0.3529], ["N", 0.8333, 0.5, 0.3529], ["N", 0.0, 0.8333, 0.3529], ["N", 1.0, 0.3333, 0.3529], ["H", 0.3333, 1.0, 0.3318], ["H", 0.1667, 0.1667, 0.3318], ["H", 0.3333, 0.5, 0.3318], ["H", 0.5, 0.8333, 0.3318], ["H", 0.6667, 0.6667, 0.3318], ["H", 0.6667, 0.1667, 0.3318], ["H", 0.8333, 0.5, 0.3318], ["H", 0.0, 0.8333, 0.3318], ["H", 1.0, 0.3333, 0.3318], ["Ga", 0.0054, 0.5048, 0.9965], ["Ga", 0.1632, 0.8332, 0.0011], ["Ga", 0.0069, 0.0041, 0.0006], ["Ga", 0.1626, 0.3319, 0.0022], ["Ga", 0.3319, 0.667, 0.0043], ["Ga", 0.3359, 0.1732, 0.999], ["Ga", 0.5009, 0.4978, 0.0005], ["Ga", 0.6616, 0.8307, 0.9992], ["Ga", 0.4971, 0.9964, 0.0], ["Ga", 0.6708, 0.3379, 0.003], ["Ga", 0.831, 0.6697, 0.0014], ["Ga", 0.8306, 0.1675, 0.9971], ["N", 0.1649, 0.6684, 0.0139], ["N", 0.332, 0.0017, 0.0119], ["N", 0.1689, 0.1698, 0.0146], ["N", 0.3325, 0.4979, 0.0133], ["N", 0.5008, 0.8346, 0.015], ["N", 0.5021, 0.3325, 0.0144], ["N", 0.6632, 0.6678, 0.0136], ["N", 0.8336, 0.0007, 0.0102], ["N", 0.6651, 0.1638, 0.0124], ["N", 0.8414, 0.508, 0.0132], ["N", 0.999, 0.8353, 0.0139], ["N", 0.9934, 0.3336, 0.0122], ["Ga", 0.165, 0.6663, 0.0542], ["Ga", 0.3334, 0.0006, 0.0533], ["Ga", 0.1674, 0.1669, 0.0544], ["Ga", 0.3335, 0.4991, 0.0543], ["Ga", 0.501, 0.8342, 0.0547], ["Ga", 0.4997, 0.3327, 0.0544], ["Ga", 0.666, 0.6671, 0.054], ["Ga", 0.8333, 0.0004, 0.0528], ["Ga", 0.6666, 0.1655, 0.0535], ["Ga", 0.8361, 0.5022, 0.0538], ["Ga", 0.9999, 0.8336, 0.0542], ["Ga", 0.9979, 0.3336, 0.0532], ["N", 0.0, 0.5, 0.0671], ["N", 0.1667, 0.8333, 0.0671], ["N", 0.0, 0.0, 0.0671], ["N", 0.1667, 0.3333, 0.0671], ["N", 0.3333, 0.6667, 0.0671], ["N", 0.3333, 0.1667, 0.0671], ["N", 0.5, 0.5, 0.0671], ["N", 0.6667, 0.8333, 0.0671], ["N", 0.5, 0.0, 0.0671], ["N", 0.6667, 0.3333, 0.0671], ["N", 0.8333, 0.6667, 0.0671], ["N", 0.8333, 0.1667, 0.0671], ["Ga", 0.0, 0.5, 0.1077], ["Ga", 0.1667, 0.8333, 0.1077], ["Ga", 0.0, 0.0, 0.1077], ["Ga", 0.1667, 0.3333, 0.1077], ["Ga", 0.3333, 0.6667, 0.1077], ["Ga", 0.3333, 0.1667, 0.1077], ["Ga", 0.5, 0.5, 0.1077], ["Ga", 0.6667, 0.8333, 0.1077], ["Ga", 0.5, 0.0, 0.1077], ["Ga", 0.6667, 0.3333, 0.1077], ["Ga", 0.8333, 0.6667, 0.1077], ["Ga", 0.8333, 0.1667, 0.1077], ["N", 0.1667, 0.6667, 0.1209], ["N", 0.3333, 1.0, 0.1209], ["N", 0.1667, 0.1667, 0.1209], ["N", 0.3333, 0.5, 0.1209], ["N", 0.5, 0.8333, 0.1209], ["N", 0.5, 0.3333, 0.1209], ["N", 0.6667, 0.6667, 0.1209], ["N", 0.8333, 1.0, 0.1209], ["N", 0.6667, 0.1667, 0.1209], ["N", 0.8333, 0.5, 0.1209], ["N", 0.0, 0.8333, 0.1209], ["N", 1.0, 0.3333, 0.1209], ["Ga", 0.1667, 0.6667, 0.1615], ["Ga", 0.3333, 1.0, 0.1615], ["Ga", 0.1667, 0.1667, 0.1615], ["Ga", 0.3333, 0.5, 0.1615], ["Ga", 0.5, 0.8333, 0.1615], ["Ga", 0.5, 0.3333, 0.1615], ["Ga", 0.6667, 0.6667, 0.1615], ["Ga", 0.8333, 1.0, 0.1615], ["Ga", 0.6667, 0.1667, 0.1615], ["Ga", 0.8333, 0.5, 0.1615], ["Ga", 0.0, 0.8333, 0.1615], ["Ga", 1.0, 0.3333, 0.1615], ["N", 0.0, 0.5, 0.1747], ["N", 0.1667, 0.8333, 0.1747], ["N", 0.0, 0.0, 0.1747], ["N", 0.1667, 0.3333, 0.1747], ["N", 0.3333, 0.6667, 0.1747], ["N", 0.3333, 0.1667, 0.1747], ["N", 0.5, 0.5, 0.1747], ["N", 0.6667, 0.8333, 0.1747], ["N", 0.5, 0.0, 0.1747], ["N", 0.6667, 0.3333, 0.1747], ["N", 0.8333, 0.6667, 0.1747], ["N", 0.8333, 0.1667, 0.1747], ["Ga", 0.0, 0.5, 0.2153], ["Ga", 0.1667, 0.8333, 0.2153], ["Ga", 0.0, 0.0, 0.2153], ["Ga", 0.1667, 0.3333, 0.2153], ["Ga", 0.3333, 0.6667, 0.2153], ["Ga", 0.3333, 0.1667, 0.2153], ["Ga", 0.5, 0.5, 0.2153], ["Ga", 0.6667, 0.8333, 0.2153], ["Ga", 0.5, 0.0, 0.2153], ["Ga", 0.6667, 0.3333, 0.2153], ["Ga", 0.8333, 0.6667, 0.2153], ["Ga", 0.8333, 0.1667, 0.2153], ["N", 0.1667, 0.6667, 0.2286], ["N", 0.3333, 1.0, 0.2286], ["N", 0.1667, 0.1667, 0.2286], ["N", 0.3333, 0.5, 0.2286], ["N", 0.5, 0.8333, 0.2286], ["N", 0.5, 0.3333, 0.2286], ["N", 0.6667, 0.6667, 0.2286], ["N", 0.8333, 1.0, 0.2286], ["N", 0.6667, 0.1667, 0.2286], ["N", 0.8333, 0.5, 0.2286], ["N", 0.0, 0.8333, 0.2286], ["N", 1.0, 0.3333, 0.2286], ["H", 0.3333, 1.0, 0.2497], ["H", 0.1667, 0.1667, 0.2497], ["H", 0.3333, 0.5, 0.2497], ["H", 0.5, 0.8333, 0.2497], ["H", 0.6667, 0.6667, 0.2497], ["H", 0.6667, 0.1667, 0.2497], ["H", 0.8333, 0.5, 0.2497], ["H", 0.0, 0.8333, 0.2497], ["H", 1.0, 0.3333, 0.2497], ["P", 0.8476, 0.6616, 0.6663], ["N", 0.1041, 0.1617, 0.6738], ["O", 0.0615, 0.5289, 0.9596], ["O", 0.0655, 0.6139, 0.7082], ["P", 0.4079, 0.5997, 0.6387], ["O", 0.0829, 0.5269, 0.8924], ["O", 0.5887, 0.9424, 0.7005], ["O", 0.2063, 0.9963, 0.9261], ["O", 0.2328, 0.4513, 0.9229], ["O", 0.8212, 0.5412, 0.9302], ["O", 0.7988, 0.1428, 0.9569], ["Hf", 0.1154, 0.3345, 0.6577], ["N", 0.8996, 0.3024, 0.8672], ["N", 0.1452, 0.1827, 0.9212], ["P", 0.0155, 0.0517, 0.6947], ["N", 0.331, 0.2063, 0.9603], ["Hf", 0.6053, 0.1376, 0.817], ["O", 0.6914, 0.8479, 0.6179], ["P", 0.9575, 0.5398, 0.6457], ["O", 0.8636, 0.9336, 0.8128], ["O", 0.1317, 0.3177, 0.6192], ["O", 0.2744, 0.5021, 0.7788], ["O", 0.2185, 0.2679, 0.7994], ["Hf", 0.1997, 0.82, 0.6904], ["O", 0.9218, 0.4739, 0.7658], ["P", 0.7102, 0.3816, 0.9372], ["O", 0.6595, 0.2955, 0.6185], ["O", 0.2092, 0.9136, 0.7262], ["N", 0.6542, 0.7944, 0.8458], ["O", 0.7828, 0.3108, 0.9213], ["P", 0.9997, 0.2467, 0.7319], ["O", 0.7955, 0.9719, 0.6599], ["P", 0.0522, 0.418, 0.8706], ["O", 0.1866, 0.9571, 0.6634], ["O", 0.4803, 0.9506, 0.9619], ["P", 0.4964, 0.334, 0.7361], ["O", 0.502, 0.7271, 0.6567], ["O", 0.7764, 0.2696, 0.796], ["N", 0.4264, 0.0038, 0.7928], ["P", 0.4855, 0.829, 0.7193], ["O", 0.4124, 0.2547, 0.7623], ["N", 0.8708, 0.2272, 0.7497], ["N", 0.5224, 0.7176, 0.7291], ["P", 0.8108, 0.6806, 0.9336], ["O", 0.2316, 0.7878, 0.7666], ["O", 0.8244, 0.0488, 0.8543], ["P", 0.5396, 0.6508, 0.8539], ["O", 0.4157, 0.5853, 0.823], ["O", 0.4854, 0.2251, 0.8201], ["N", 0.5699, 0.0223, 0.6186], ["P", 0.9859, 0.4549, 0.6989], ["O", 0.4094, 0.7556, 0.7895], ["Hf", 0.1999, 0.612, 0.9305], ["O", 0.1202, 0.3034, 0.9651], ["O", 0.1677, 0.9751, 0.7743], ["P", 0.4768, 0.8163, 0.9515], ["O", 0.9664, 0.7943, 0.9233], ["P", 0.8943, 0.329, 0.7743], ["O", 0.5253, 0.4765, 0.964], ["P", 0.8201, 0.8899, 0.6367], ["O", 0.1656, 0.4341, 0.8525], ["O", 0.3239, 0.6429, 0.6195], ["O", 0.0655, 0.0149, 0.9639], ["O", 0.8034, 0.514, 0.6509], ["P", 0.1184, 0.8373, 0.9323], ["O", 0.6578, 0.981, 0.8141], ["P", 0.3914, 0.8752, 0.7747], ["O", 0.4255, 0.7763, 0.9221], ["O", 0.0312, 0.3462, 0.7924], ["N", 0.8113, 0.7534, 0.6498], ["O", 0.6501, 0.3971, 0.745], ["P", 0.1579, 0.332, 0.7801], ["O", 0.4493, 0.2571, 0.7102], ["P", 0.4454, 0.3656, 0.9395], ["O", 0.7207, 0.6618, 0.7442], ["O", 0.133, 0.8068, 0.9624], ["O", 0.339, 0.7691, 0.7069], ["O", 0.9439, 0.0937, 0.7185], ["O", 0.9998, 0.5416, 0.6168], ["O", 0.016, 0.6934, 0.6605], ["O", 0.4725, 0.47, 0.7356], ["P", 0.7554, 0.9405, 0.829], ["O", 0.4795, 0.9111, 0.7475], ["Hf", 0.5878, 0.9391, 0.6565], ["O", 0.3094, 0.4905, 0.6603], ["O", 0.2032, 0.8447, 0.6188], ["Hf", 0.3271, 0.1483, 0.7953], ["N", 0.1079, 0.9878, 0.8546], ["O", 0.608, 0.8152, 0.9613], ["O", 0.8173, 0.7087, 0.9646], ["P", 0.5713, 0.6267, 0.744], ["N", 0.1757, 0.0358, 0.8366], ["P", 0.4089, 0.6146, 0.7931], ["O", 0.9947, 0.7425, 0.7531], ["O", 0.9909, 0.9108, 0.7005], ["Hf", 0.8394, 0.5568, 0.7354], ["P", 0.6865, 0.1785, 0.6282], ["O", 0.5372, 0.6267, 0.7776], ["O", 0.346, 0.1052, 0.6239], ["P", 0.8234, 0.194, 0.9272], ["P", 0.1303, 0.3056, 0.9336], ["O", 0.9564, 0.9752, 0.6207], ["O", 0.6484, 0.129, 0.8576], ["N", 0.5614, 0.3293, 0.9269], ["N", 0.7585, 0.0876, 0.9028], ["N", 0.1327, 0.2755, 0.7501], ["O", 0.9863, 0.2874, 0.9228], ["O", 0.7346, 0.3598, 0.9673], ["O", 0.3433, 0.6866, 0.9659], ["N", 0.0484, 0.3569, 0.7063], ["O", 0.4844, 0.5411, 0.6217], ["N", 0.0007, 0.4519, 0.6648], ["P", 0.1426, 0.8586, 0.7548], ["P", 0.1865, 0.1087, 0.9442], ["O", 0.8391, 0.4073, 0.7094], ["O", 0.3698, 0.916, 0.6588], ["O", 0.8342, 0.2144, 0.617], ["O", 0.8187, 0.6333, 0.6965], ["P", 0.7812, 0.1442, 0.8717], ["P", 0.2818, 0.966, 0.6392], ["O", 0.7071, 0.6853, 0.916], ["O", 0.1713, 0.7672, 0.9134], ["O", 0.6888, 0.1613, 0.6597]]}, "definitions": "The barrier for holes is the channel's valence edge less the insulator's, and that for electrons is the insulator's conduction edge less the channel's. By our own rule, the glass's valence edge passes over one filled level for every 20 anions, which in oxides usually puts it 0.2 to 0.7 eV under the highest, and with nitrogen can put it further. Its conduction edge passes over up to as many empty levels that are spread over fewer than ten atoms.", "notes_on_the_results": {"why_null": "Most of this design's stacks have no gap, so charge can cross their interfaces and pin the line-up. The mean barriers are left null, as are those of each stack with no gap."}, "run_times": ["r²SCAN and HSE06 on the channel's crystal (4 atoms): 11 s on 16 vCPUs (Intel Xeon).", "melt, quench and vibrations of the glass with PET-MAD, 6 runs (111 atoms): 1,717 to 2,786 s each on 4 vCPUs (AMD EPYC).", "r²SCAN relaxation of the glass in the DFT code, 4 runs (111 atoms): 376 to 580 s each on 16 vCPUs (AMD EPYC).", "levels of the glass in the DFT code, once with HSE06 and twice with dielectric-dependent PBE0, 4 runs (111 atoms): 298 to 375 s each on 16 vCPUs (AMD EPYC, Intel Xeon).", "r²SCAN relaxation of the glass in the DFT code, with no result, 2 runs: 558 to 807 s each on 16 vCPUs (AMD EPYC).", "melt and quench of the insulator on the channel with PET-MAD, 10 runs (291 atoms): 1,017 to 2,329 s each on 16 vCPUs (AMD EPYC).", "r²SCAN relaxation of the stack in the DFT code, 10 runs (381 atoms): 634 to 2,368 s each on 16 vCPUs (Intel Xeon)."]}